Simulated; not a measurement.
{"property": "core-level binding energies and their shifts (XPS)", "surface": "bare Al(111)", "species": "Si2Cl6 (hexachlorodisilane), after a reaction on the surface. It is split into Cl5Si2 (bonded to the surface's Al) and Cl (bonded to the surface's Al). Within the adsorbate 1 Si–Cl bond opened.", "structure_from": "r²SCAN+rVV10 in our DFT code relaxed it, after a search with a learned potential. That search was for the whole adsorbate and met this product on the way, so other products may lie lower, and the barrier to it wasn't calculated. In that functional it lies at -1.20 eV from the clean slab and the free adsorbate.", "series": ["Core levels of the products of the adsorption of Si2Cl6 on the close-packed faces of bare metals, changing the metal"], "slab": "The slab was cut from the bulk crystal, with 4 atomic layers. The lowest 2 are held at the bulk's places. Here its cell has 64 Al, 2 Si and 6 Cl in all, on 1.10 nm², which makes 0.91 of the added species per nm².", "definition": "A binding energy is the energy that takes one electron out of that atom's core shell, with the other electrons relaxed and the nuclei held, as in the main line of an X-ray photoelectron spectrum (XPS). It counts from the Fermi level. For a shift from a gas, the clean face's work function is added. A shift is this line less the other, so that a positive one is a higher binding energy. Its initial-state part is the change in the depth of the shell's Kohn–Sham level without a hole, and its final-state part is the rest, which is negative where the hole is better screened. Satellites, multiplets and vibrations are left out.", "method": "Plane-wave PAW DFT in VASP 6.6.1, in r²SCAN, RPBE and PBEsol, all on that one structure, with a cutoff of 450 eV, real-space projectors, Gaussian smearing of 0.15 eV, a Γ-centred 3×3 mesh, and the Coulomb kernel cut off across the vacuum. The PAW files are Al_GW, Si_GW and Cl_GW. Each energy is the difference of two self-consistent total energies, with and without the hole (ΔSCF). The hole is spherical and has no spin, and the rest of the core is frozen. The runs have no spin. The electron goes to the Fermi level. Our own classical correction, for a charge and its mirror image with the calculated dipole, takes out the repulsion of the hole's periodic images. Charges are Bader's, from critic2, and count the hole's own. They're only a rough guide to a shift, since a hole makes its atom's basin swell, and the border between two atoms of one element moves easily. So a species' gain of Bader electrons overstates what the hole draws from the slab, most of all where its atom is bonded to the surface. A bond here is a distance within about 0.4 Å of the sum of two covalent radii.", "scale": "The calculation gives only differences, so each functional is made to match one measured line of each element, which no shift depends on: Si 2p3/2 at 107.1 eV in SiH4 gas (our estimate from the 107.3 eV that Ozaki et al., 2016 give for Si 2p, which we take for the doublet's centre); Cl 2p3/2 at 207.39 eV in HCl gas (as given by Beach, 1985); Al 2p3/2 at 72.7 eV from the Fermi level in aluminium (as given by Preobrajenski et al., 2021).", "known_errors": "Our lab check was on faces of metals, clean and with atoms or small molecules. r²SCAN missed 19 measured shifts of the substrate's own top atoms by 0.07 eV on average, or 20% of their mean size (RPBE by 0.06 eV and PBEsol by 0.06 eV), and by 0.1 at most, and had the right sign in 15 of the 15 of 0.2 eV or more. It missed 34 binding energies by 0.20 eV on average, or 0.05% (RPBE by 0.26 eV and PBEsol by 0.27 eV), and by 0.7 at most. In a change of those from one species or surface to another it missed by 0.29 eV, or 23% of the changes' mean size. That met our own marks. It had no case like this one, with such a species on this sort of substrate, so these values' errors may be larger. On the molecules by which we chose the PAW files, r²SCAN's shifts differed on average from those of all-electron PySCF, whose whole core relaxes, by 0.18 eV for Si (7%; 6 molecules; 0.11 eV in the final-state part alone), 0.09 eV for Cl (3%; 7 molecules; 0.03 eV in the final-state part alone) and 0.15 eV for Al (6%; 6 molecules; 0.09 eV in the final-state part alone). In tests on Al, Cu or Ru, a line moved by 0.02 eV on average and 0.07 at most with the holes twice as far apart, at the same coverage (6 holes, in PBEsol); by 0.01 eV on average and 0.02 at most with a finer k-mesh (6 holes, in PBEsol); by 0.04 eV on average and 0.14 at most with a cutoff of 600 eV and exact projectors (6 holes, in r²SCAN). At the top of a tall species the holes' distance moved one by 0.11 eV. No thicker slab of a metal was tested. No shift of a surface species from a free molecule was checked against measurements, and such a one also has the error of the face's vacuum level. The lines are for this coverage, and include the field of the species in the other cells. In three PBEsol tests outside metals, a quarter of the coverage moved a line by 0.14 to 0.37 eV, or 14 to 27% of the species' change to the vacuum level. A line also depends on its structure: bonds 0.02 Å shorter moved one molecule's Hf 4f by 0.22 eV.", "substrate": {"about": "Its own lines are of a hole in a supercell of 64 atoms of the bulk crystal, at the slab's calculated lattice. The scales' crystals have lattices of their own, so even a pure metal's line can differ a little from the one that sets its scale.", "binding_energy_eV": {"Al 2p3/2": {"r²SCAN": 72.65, "RPBE": 72.64, "PBEsol": 72.64}}, "clean_face's_work_function_eV": {"r²SCAN": 4.07, "RPBE": 3.97, "PBEsol": 4.1}, "work_function_with_the_species_in_r²SCAN_eV": 4.93}, "lines": [{"line": "Si 2p3/2", "atom": "Si1", "which_is": "Si in Cl5Si2, bonded to 2 Cl and Si, and to Al of the surface", "atoms_like_it_with_itself": 1, "bond_lengths_ang": {"Cl": [2.08, 2.19], "Si": [2.38], "surface Al": [2.5]}, "height_over_the_clean_face's_outermost_heavy_atom_ang": 2.6, "binding_energy_eV": {"r²SCAN": 101.05, "RPBE": 101.01, "PBEsol": 101.08}, "shifts": [{"from": "free Si2Cl6's Si bonded to 3 Cl and Si", "eV": {"r²SCAN": -4.07, "RPBE": -3.97, "PBEsol": -3.87}, "initial-state_part_in_r²SCAN_eV": -1.59, "final-state_part_in_r²SCAN_eV": -2.48}], "in_r²SCAN": {"bader_charge_without_and_with_the_hole_e": [0.92, 0.26], "species'_gain_of_bader_electrons_with_the_hole": 0.68, "correction_for_the_hole's_images_already_included_eV": -0.02}}, {"line": "Cl 2p3/2", "atom": "Cl2", "which_is": "Cl, bonded to Al of the surface", "atoms_like_it_with_itself": 1, "bond_lengths_ang": {"surface Al": [2.21]}, "height_over_the_clean_face's_outermost_heavy_atom_ang": 2.6, "binding_energy_eV": {"r²SCAN": 198.17, "RPBE": 198.18, "PBEsol": 198.26}, "shifts": [{"from": "free Si2Cl6's Cl bonded to Si", "eV": {"r²SCAN": -4.22, "RPBE": -4.19, "PBEsol": -4.06}, "initial-state_part_in_r²SCAN_eV": -1.72, "final-state_part_in_r²SCAN_eV": -2.5}], "in_r²SCAN": {"bader_charge_without_and_with_the_hole_e": [-0.81, -0.1], "species'_gain_of_bader_electrons_with_the_hole": 0.39, "correction_for_the_hole's_images_already_included_eV": -0.02}}, {"line": "Si 2p3/2", "atom": "Si3", "which_is": "Si in Cl5Si2, bonded to 3 Cl and Si", "atoms_like_it_with_itself": 1, "bond_lengths_ang": {"Cl": [2.03, 2.05, 2.06], "Si": [2.38]}, "height_over_the_clean_face's_outermost_heavy_atom_ang": 4.3, "doubt": "The hole draws much of an electron from the slab, although it lies over 4 Å above the surface. That state may be weak in a spectrum, whose main line would then lie higher.", "binding_energy_eV": {"r²SCAN": 102.39, "RPBE": 102.22, "PBEsol": 102.24}, "shifts": [{"from": "free Si2Cl6's Si bonded to 3 Cl and Si", "eV": {"r²SCAN": -2.72, "RPBE": -2.77, "PBEsol": -2.71}, "initial-state_part_in_r²SCAN_eV": -0.84, "final-state_part_in_r²SCAN_eV": -1.88}], "in_r²SCAN": {"bader_charge_without_and_with_the_hole_e": [2.05, 1.31], "species'_gain_of_bader_electrons_with_the_hole": 0.64, "correction_for_the_hole's_images_already_included_eV": -0.07}}, {"line": "Cl 2p3/2", "atom": "Cl4", "which_is": "Cl in Cl5Si2, bonded to Si, and to Al of the surface", "atoms_like_it_with_itself": 1, "bond_lengths_ang": {"Si": [2.19], "surface Al": [2.61]}, "height_over_the_clean_face's_outermost_heavy_atom_ang": 2.7, "binding_energy_eV": {"r²SCAN": 199.4, "RPBE": 199.37, "PBEsol": 199.41}, "shifts": [{"from": "free Si2Cl6's Cl bonded to Si", "eV": {"r²SCAN": -2.98, "RPBE": -3.0, "PBEsol": -2.91}, "initial-state_part_in_r²SCAN_eV": -0.43, "final-state_part_in_r²SCAN_eV": -2.55}], "in_r²SCAN": {"bader_charge_without_and_with_the_hole_e": [-0.8, -0.13], "species'_gain_of_bader_electrons_with_the_hole": 0.47, "correction_for_the_hole's_images_already_included_eV": -0.03}}, {"line": "Cl 2p3/2", "atom": "Cl5", "which_is": "Cl in Cl5Si2, bonded to Si", "atoms_like_it_with_itself": 4, "bond_lengths_ang": {"Si": [2.03]}, "height_over_the_clean_face's_outermost_heavy_atom_ang": 5.8, "doubt": "The hole draws much of an electron from the slab, although it lies over 4 Å above the surface. That state may be weak in a spectrum, whose main line would then lie higher.", "binding_energy_eV": {"r²SCAN": 199.93, "RPBE": 199.87, "PBEsol": 199.87}, "shifts": [{"from": "free Si2Cl6's Cl bonded to Si", "eV": {"r²SCAN": -2.46, "RPBE": -2.5, "PBEsol": -2.45}, "initial-state_part_in_r²SCAN_eV": -0.95, "final-state_part_in_r²SCAN_eV": -1.51}], "in_r²SCAN": {"bader_charge_without_and_with_the_hole_e": [-0.72, -0.05], "species'_gain_of_bader_electrons_with_the_hole": 0.59, "range_of_the_like_atoms'_initial-state_shifts_from_this_one_eV": [-0.03, 0.21], "correction_for_the_hole's_images_already_included_eV": -0.23}}, {"line": "Al 2p3/2", "atom": "Al6", "which_is": "surface Al bonded to 6 Al, and to Cl of the species", "atoms_like_it_with_itself": 1, "bond_lengths_ang": {"Al": [2.83, 2.85, 2.85, 2.85, 2.86, 2.87], "species Cl": [2.21]}, "height_over_the_clean_face's_outermost_heavy_atom_ang": 0.4, "binding_energy_eV": {"r²SCAN": 73.03, "RPBE": 73.04, "PBEsol": 73.04}, "shifts": [{"from": "the substrate's own line", "eV": {"r²SCAN": 0.38, "RPBE": 0.4, "PBEsol": 0.4}, "initial-state_part_in_r²SCAN_eV": 0.32, "final-state_part_in_r²SCAN_eV": 0.06}], "in_r²SCAN": {"bader_charge_without_and_with_the_hole_e": [0.78, -0.45], "correction_for_the_hole's_images_already_included_eV": 0.0}}, {"line": "Al 2p3/2", "atom": "Al7", "which_is": "surface Al bonded to 9 Al, and to Si of the species", "atoms_like_it_with_itself": 1, "bond_lengths_ang": {"Al": "2.83 to 2.94", "species Si": [2.5]}, "height_over_the_clean_face's_outermost_heavy_atom_ang": 0.2, "binding_energy_eV": {"r²SCAN": 72.57, "RPBE": 72.62, "PBEsol": 72.63}, "shifts": [{"from": "the substrate's own line", "eV": {"r²SCAN": -0.08, "RPBE": -0.02, "PBEsol": -0.02}, "initial-state_part_in_r²SCAN_eV": -0.11, "final-state_part_in_r²SCAN_eV": 0.03}], "in_r²SCAN": {"bader_charge_without_and_with_the_hole_e": [0.53, -1.02], "correction_for_the_hole's_images_already_included_eV": 0.0}}, {"line": "Al 2p3/2", "atom": "Al8", "which_is": "surface Al bonded to 9 Al, and to Cl of the species", "atoms_like_it_with_itself": 1, "bond_lengths_ang": {"Al": "2.79 to 2.92", "species Cl": [2.61]}, "height_over_the_clean_face's_outermost_heavy_atom_ang": 0.1, "binding_energy_eV": {"r²SCAN": 72.96, "RPBE": 72.99, "PBEsol": 72.99}, "shifts": [{"from": "the substrate's own line", "eV": {"r²SCAN": 0.31, "RPBE": 0.34, "PBEsol": 0.35}, "initial-state_part_in_r²SCAN_eV": 0.38, "final-state_part_in_r²SCAN_eV": -0.07}], "in_r²SCAN": {"bader_charge_without_and_with_the_hole_e": [0.33, -0.98], "correction_for_the_hole's_images_already_included_eV": 0.0}}], "agreement_of_the_functionals": {"shifts_whose_sign_they_agree_on": 7, "shifts_whose_sign_they_disagree_on": 0, "other_shifts_within_0.1_eV_of_zero_in_one_or_more": 1, "their_mean_span": "0.08 eV, or 4% of the shifts' mean size"}, "clean_face's_top_atoms'_binding_energies_in_r²SCAN_eV": ["Al bonded to 9 Al, 0.0 Å deep: 72.58", "Al bonded to 12 Al, 2.3 Å deep: 72.63"], "structure": {"about": "In Å, with z along the outward normal. The atoms with lines are numbered, and the rest of the species and the slab's nearest atoms follow.", "cell_ang": [[11.281, 0.0, 0.0], [-5.641, 9.77, 0.0], [0.0, 0.0, 23.0]], "atoms": ["Si1 0.00 0.00 0.00", "Cl2 1.58 -2.88 -0.03", "Si3 -1.15 -1.32 1.62", "Cl4 -1.20 1.83 0.10", "Cl5 0.07 -1.92 3.14", "Al6 1.55 -2.90 -2.24", "Al7 0.13 -0.44 -2.46", "Al8 -1.30 2.03 -2.50", "Cl 1.75 0.63 0.93", "Cl -2.72 -0.29 2.43", "Cl -1.97 -2.99 0.74", "Al -2.69 4.44 -2.63", "Al 0.13 4.45 -2.64", "Al 2.95 -0.44 -2.64", "Al -4.12 2.00 -2.61", "Al 1.54 2.01 -2.66", "Al 4.37 -2.89 -2.63", "Al 0.11 -5.33 -2.63", "Al -1.30 -2.90 -2.64", "Al -2.73 -0.45 -2.65", "Al -2.69 2.81 -4.92", "Al 0.16 -2.06 -4.88", "Al -1.26 0.38 -4.89", "Al 0.11 2.81 -4.94", "Al 1.52 0.36 -4.92", "Al 1.53 -4.48 -4.91", "Al 2.92 -2.09 -4.91"]}, "run_times": ["the ground state of a slab in VASP, in PBEsol and then RPBE and then r²SCAN (72 atoms): 519 s on 16 vCPUs (AMD EPYC).", "a core hole of a slab in VASP, in PBEsol and then RPBE and then r²SCAN, 8 runs (72 atoms): 483 to 798 s each on 16 vCPUs (AMD EPYC, Intel Xeon)."]}